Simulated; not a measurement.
{"material": "Al0.75Sc0.25N with La on 12.5% of the cation sites, stress-free", "wanted": "its permittivity, stiffness and piezoelectric constants", "series": ["Al0.75Sc0.25N with 6 X on cation sites, in a cell of 48 formula units, stress-free: the element X changes", "Al0.75Sc0.25N with n La on cation sites, in a cell of 48 formula units, stress-free: the number n changes", "Wurtzites with 6 La on cation sites, in a cell of 48 formula units, stress-free: the host changes"], "method": "Plane-wave PAW DFT in our DFT code, at 0 K, in a neutral periodic cell of 48 formula units, Al30Sc12La6N48, with a smooth cutoff centred at 570 eV (510 in HSE06). Structures were searched with the learned potential PET-MAD, and relaxed on the forces of r²SCAN+rVV10. The cations are in one fixed quasi-random arrangement. The cell's a and c are relaxed, and it keeps its hexagonal shape. Values in r²SCAN, PBEsol, LDA and HSE06 are each relaxed again in that functional, on its own lattice. Gaps are between the last filled and the first empty level on four k-points that include Γ, after a search for lower electronic states. Optical permittivities and Born charges are by perturbation theory, on k-points that our DFT code refines. The ions' harmonic response, the stiffness and the Berry phases are by finite differences on the k-point (¼, ¼, ¼), and in HSE06 on those four points.", "definitions": "Permittivities are relative and at fixed strain, stiffnesses are at fixed field, and piezoelectric constants are the proper ones. All are those of one domain, with no part from moving walls, hopping defects or a change of phase. Axis 3 is c, from a cation to the anion that it bonds along c, and the tensors are averaged about it. d33f = e33/C33 and e31f = e31 − e33·C13/C33 are a clamped film's, kt² = e33²/(e33² + ε₀·ε33·C33), and the sound speed is the longitudinal one at open circuit. The effective polar frequency is that at which one vibration with all the Born charges' strength would give the ions' part of the permittivity. The shifts are means along axis 3, for a field or a strain along it, and linearity is tested only there. Coordinations are Hoppe's effective ones.", "known_errors": ["Mean errors of r²SCAN+rVV10 against measurements at room temperature, with marks that were set beforehand: undoped wurtzites' stiffness, 5% on 15 values (mark 10%); undoped wurtzites' piezoelectric constants, 17% on 6 values (mark 20%); undoped wurtzites' static permittivity, 8% on 5 values (mark 15%); AlScN's stiffness, 5% on 14 values (mark 10%) and 8% on 6 changes with doping (mark 50%); AlScN's piezoelectric constants e, 10% on 11 values (mark 20%) and 22% on 2 changes with doping (mark 50%); AlScN's piezoelectric constants d, 13% on 7 values (mark 30%); d33 in wurtzite alloys other than AlScN, 57% on 4 values (mark 30%), which misses; their gain in d33, 37% on 6 changes with doping (mark 50%); AlN alloys' coupling, 36% on 7 values (mark 30%) and 65% on 2 changes with doping (mark 50%), which misses; AlN alloys' sound speed, 6% on 5 values (mark 7%) and 20% on 3 changes with doping (mark 50%); AlN alloys' static permittivity, 19% on 8 values (mark 20%); wurtzites' optical permittivity, 12% on 11 values (mark 10%) and 37% on 5 changes with doping (mark 50%), which misses.", "For AlN and its alloys alone, the sizes were off by these amounts: static permittivity −35 to +15% (9 values); constants e −13 to +24% (14 values); constants d −22 to +28% (9 values); coupling −4 to +94% (7 values); stiffness −16 to +14% (19 values); optical permittivity −6 to −3% (3 values).", "Most alloys' measured values are films' or resonators', and laboratories differ by up to about half, so that error may not all be the method's. Strained films, GaN's piezoelectric constants and hosts other than AlN, GaN and ZnO weren't checked against measurements.", "Against denser k-meshes, in three alloys, the semilocal permittivities, stiffnesses and e33 moved by 0.2% at most, and the shears' e by under 2%.", "In 8 polar cells VASP, along our DFT code's patterns of shifts, differed on average by 12.6% in the ions' part of ε33, 1.2% in e33 and 0.3% in C33.", "In 12 nitride alloys, the standard deviation between two or three quasi-random arrangements was 0 to 8% in e33, 1 to 12% in d33f and 0 to 5% in ε33."], "phases": {"wurtzite": {"static_permittivity_33": {"r²SCAN+rVV10": 15.63, "r²SCAN": 15.7, "PBEsol": 16.69, "LDA": 16.46, "HSE06": 15.29}, "static_permittivity_11": {"r²SCAN+rVV10": 11.79, "r²SCAN": 11.82, "PBEsol": 12.44, "LDA": 12.29, "HSE06": 11.4}, "optical_permittivity_33": {"r²SCAN+rVV10": 5.63, "r²SCAN": 5.6, "PBEsol": 6.21, "LDA": 6.16, "HSE06": 5.29}, "optical_permittivity_11": {"r²SCAN+rVV10": 5.47, "r²SCAN": 5.44, "PBEsol": 6.0, "LDA": 5.98, "HSE06": 5.14}, "e33_C_per_m2": {"r²SCAN+rVV10": 2.2, "r²SCAN": 2.14, "PBEsol": 2.36, "LDA": 2.48, "HSE06": 2.21}, "e31_C_per_m2": {"r²SCAN+rVV10": -0.73, "r²SCAN": -0.69, "PBEsol": -0.76, "LDA": -0.8, "HSE06": -0.71}, "e15_C_per_m2": {"r²SCAN+rVV10": -0.46, "r²SCAN": -0.43, "PBEsol": -0.47, "LDA": -0.51, "HSE06": -0.43}, "d33_pm_per_V": {"r²SCAN+rVV10": 18.0, "r²SCAN": 17.2, "PBEsol": 22.7, "LDA": 23.3, "HSE06": 18.2}, "d31_pm_per_V": {"r²SCAN+rVV10": -7.5, "r²SCAN": -7.2, "PBEsol": -9.4, "LDA": -9.6, "HSE06": -7.5}, "d15_pm_per_V": {"r²SCAN+rVV10": -6.1, "r²SCAN": -5.6, "PBEsol": -6.6, "LDA": -6.9, "HSE06": -5.4}, "d33f_pm_per_V": {"r²SCAN+rVV10": 10.05, "r²SCAN": 9.79, "PBEsol": 11.91, "LDA": 12.04, "HSE06": 10.16}, "e31f_C_per_m2": {"r²SCAN+rVV10": -1.89, "r²SCAN": -1.8, "PBEsol": -2.12, "LDA": -2.25, "HSE06": -1.88}, "thickness_coupling_kt2_percent": {"r²SCAN+rVV10": 13.8, "r²SCAN": 13.1, "PBEsol": 16.0, "LDA": 17.0, "HSE06": 14.2}, "C33_GPa": {"r²SCAN+rVV10": 219, "r²SCAN": 219, "PBEsol": 198, "LDA": 206, "HSE06": 217}, "C11_GPa": {"r²SCAN+rVV10": 240, "r²SCAN": 240, "PBEsol": 228, "LDA": 237, "HSE06": 243}, "C12_GPa": {"r²SCAN+rVV10": 133, "r²SCAN": 130, "PBEsol": 130, "LDA": 138, "HSE06": 130}, "C13_GPa": {"r²SCAN+rVV10": 116, "r²SCAN": 114, "PBEsol": 114, "LDA": 121, "HSE06": 116}, "C44_GPa": {"r²SCAN+rVV10": 76, "r²SCAN": 77, "PBEsol": 71, "LDA": 73, "HSE06": 79}, "sound_speed_along_c_km_per_s": {"r²SCAN+rVV10": 7.97, "r²SCAN": 7.95, "PBEsol": 7.67, "LDA": 7.76, "HSE06": 7.96}, "gap_eV": {"r²SCAN+rVV10": 2.74, "r²SCAN": 2.77, "PBEsol": 2.3, "LDA": 2.34, "HSE06": 3.57}, "lattice_constants_A": {"r²SCAN+rVV10": [3.333, 5.13], "r²SCAN": [3.338, 5.144], "PBEsol": [3.337, 5.109], "LDA": [3.311, 5.062], "HSE06": [3.336, 5.127]}, "what_explains_them_in_r²SCAN+rVV10": {"c_over_a": 1.539, "mean_u": 0.3941, "least_and_most_buckling_of_a_column_A": [0.28, 0.71], "volume_per_cation_site_A3": 24.67, "density_g_per_cm3": 4.002, "by_element": {"Al": {"coordination": 3.9, "bond_A": 1.918, "bader_charge_e": 2.48, "born_charge_11_33_e": [2.65, 2.77], "shift_against_N_pm_per_MV_per_cm": 0.34, "shift_against_N_pm_per_percent_of_strain": 0.9}, "La": {"coordination": 4.2, "bond_A": 2.344, "bader_charge_e": 1.81, "born_charge_11_33_e": [3.79, 3.91], "shift_against_N_pm_per_MV_per_cm": 0.48, "shift_against_N_pm_per_percent_of_strain": 1.58}, "Sc": {"coordination": 3.9, "bond_A": 2.101, "bader_charge_e": 1.88, "born_charge_11_33_e": [3.1, 3.35], "shift_against_N_pm_per_MV_per_cm": 0.59, "shift_against_N_pm_per_percent_of_strain": 2.47}, "N": {"coordination": 3.5, "bond_A": 1.962, "bader_charge_e": -2.25, "born_charge_11_33_e": [-2.91, -3.05]}}, "largest_shear_stress_that_the_held_shape_leaves_GPa": 0.5, "effective_polar_frequency_11_33_per_cm": [515, 431], "ions'_part_of_the_permittivity_33": {"linear": 9.99, "between fields of ±1 MV/cm": 9.96}, "with_the_ions_clamped": {"e33_C_per_m2": -0.61, "C33_GPa": 347}, "ions'_part_of_e33_C_per_m2": {"linear": 2.81, "between strains of ±0.5%": 2.82}}}}, "changes": {"from": "AlN with Sc on 25% of the cation sites, stress-free", "the wurtzite phase's static permittivity along c": {"r²SCAN+rVV10": 3.66, "r²SCAN": 3.72, "PBEsol": 3.89, "LDA": 3.88, "HSE06": 3.43, "methods_agree_on_the_sign": "yes"}, "the wurtzite phase's e33, in C/m²": {"r²SCAN+rVV10": -0.05, "r²SCAN": -0.03, "PBEsol": 0.0, "LDA": -0.01, "HSE06": -0.06, "methods_agree_on_the_sign": "too close to tell"}, "the wurtzite phase's d33 with its plane clamped, in pm/V": {"r²SCAN+rVV10": 0.99, "r²SCAN": 1.13, "PBEsol": 1.36, "LDA": 1.2, "HSE06": 0.96, "methods_agree_on_the_sign": "yes"}, "the wurtzite phase's thickness coupling kt², in %": {"r²SCAN+rVV10": -2.3, "r²SCAN": -1.9, "PBEsol": -2.0, "LDA": -2.5, "HSE06": -2.4, "methods_agree_on_the_sign": "yes"}, "the wurtzite phase's C33, in GPa": {"r²SCAN+rVV10": -29, "r²SCAN": -32, "PBEsol": -26, "LDA": -24, "HSE06": -29, "methods_agree_on_the_sign": "yes"}}, "r²SCAN+rVV10_structure_of_the_wurtzite_phase": {"cell_A": [[9.999, 0.0, 0.0], [0.0, 11.546, 0.0], [0.0, 0.0, 10.259]], "fractional_positions": {"Al": "0.0025 0.0003 0.0040; 0.1638 0.2388 0.0249; 0.9924 0.1545 0.2502; 0.1694 0.4157 0.2310; 0.9878 0.0014 0.4992; 0.9988 0.1463 0.7591; 0.0018 0.4894 0.0231; 0.1621 0.9282 0.2575; 0.0085 0.5154 0.5039; 0.1552 0.7626 0.5196; 0.9929 0.6721 0.7603; 0.1602 0.9204 0.7476; 0.3456 0.1649 0.2594; 0.5060 0.4046 0.2670; 0.5146 0.2389 0.5032; 0.3388 0.4986 0.0259; 0.4971 0.7602 0.9963; 0.5102 0.9245 0.2556; 0.4951 0.7556 0.4998; 0.5040 0.9152 0.7438; 0.8453 0.2362 0.0081; 0.6659 0.1633 0.2539; 0.6712 0.0060 0.5000; 0.8291 0.2301 0.5001; 0.6762 0.1536 0.7470; 0.8290 0.7618 0.9932; 0.8269 0.9329 0.2460; 0.6572 0.4991 0.4967; 0.6647 0.6833 0.7631; 0.8397 0.9195 0.7610", "La": "0.1629 0.2571 0.4857; 0.1799 0.4169 0.7811; 0.0066 0.6811 0.2444; 0.8367 0.4050 0.7325; 0.6671 0.4923 0.9861; 0.8020 0.7561 0.5099", "Sc": "0.1664 0.7539 0.9728; 0.3252 0.9904 0.0147; 0.4954 0.2477 0.9950; 0.3386 0.9859 0.4808; 0.3356 0.1486 0.7509; 0.4966 0.4167 0.7175; 0.3371 0.6896 0.2413; 0.3394 0.5202 0.4657; 0.3444 0.6756 0.7366; 0.6676 0.0001 0.9915; 0.8351 0.4000 0.2601; 0.6518 0.6696 0.2331", "N": "0.0014 0.9989 0.1903; 0.1680 0.2382 0.2151; 0.9755 0.1530 0.4307; 0.1572 0.4498 0.4205; 0.9966 0.9917 0.6890; 0.1557 0.2237 0.7132; 0.0039 0.1596 0.9520; 0.1736 0.4124 0.0147; 0.0005 0.4858 0.2019; 0.1883 0.7881 0.1682; 0.0081 0.6738 0.4709; 0.1402 0.9156 0.4423; 0.0103 0.5252 0.6869; 0.1529 0.7585 0.7146; 0.9842 0.6520 0.9570; 0.1532 0.9293 0.9298; 0.3363 0.0025 0.2275; 0.5037 0.2482 0.2031; 0.3641 0.1600 0.4441; 0.5117 0.3989 0.4563; 0.3332 0.9768 0.6887; 0.5190 0.2331 0.6904; 0.3195 0.1623 0.9598; 0.4577 0.4115 0.9229; 0.3494 0.4961 0.2150; 0.4978 0.7773 0.1785; 0.3216 0.7075 0.4552; 0.5290 0.9090 0.4400; 0.3396 0.5141 0.6637; 0.5222 0.7624 0.6837; 0.3481 0.6558 0.9533; 0.4922 0.9123 0.9289; 0.6609 0.0087 0.1951; 0.8315 0.2262 0.1928; 0.6682 0.1635 0.4413; 0.8341 0.4132 0.4719; 0.6711 0.9926 0.6958; 0.8403 0.2077 0.6812; 0.6828 0.1746 0.9325; 0.8700 0.3920 0.9654; 0.6595 0.4853 0.2104; 0.8118 0.7777 0.1845; 0.6137 0.6457 0.4287; 0.8286 0.9414 0.4306; 0.6547 0.5311 0.6894; 0.8334 0.7567 0.7367; 0.6616 0.6935 0.9490; 0.8484 0.9211 0.9449"}}, "run_times": ["one phase's search with PET-MAD, and its r²SCAN+rVV10 relaxations in our DFT code, 2 runs (96 atoms): 197 to 322 s each on 8 vCPUs (AMD EPYC).", "r²SCAN+rVV10 relaxations and responses to fields and strains, for 1 phase, in our DFT code (96 atoms): 857 s on 16 vCPUs (AMD EPYC).", "the phases relaxed again in r²SCAN, in our DFT code, with steps from PET-MAD (96 atoms): 68 s on 8 vCPUs (AMD EPYC).", "r²SCAN relaxations and responses to fields and strains, for 1 phase, in our DFT code (96 atoms): 582 s on 16 vCPUs (AMD EPYC).", "the phases relaxed again in PBEsol, in our DFT code, with steps from PET-MAD (96 atoms): 54 s on 8 vCPUs (AMD EPYC).", "PBEsol relaxations and responses to fields and strains, for 1 phase, in our DFT code (96 atoms): 534 s on 16 vCPUs (AMD EPYC).", "the phases relaxed again in LDA, in our DFT code, with steps from PET-MAD (96 atoms): 57 s on 8 vCPUs (AMD EPYC).", "LDA relaxations and responses to fields and strains, for 1 phase, in our DFT code (96 atoms): 400 s on 16 vCPUs (AMD EPYC).", "HSE06 relaxations and responses to fields and strains, for 1 phase, in our DFT code (96 atoms): 152 s on one H200."]}